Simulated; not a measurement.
{"formula": "SiSe2", "space_group": "I-42d", "property": "point defect", "of": {"defect": "F on Se's site"}, "method": {"name": "HSE06 supercell at one k-point, with the atoms held where r²SCAN+rVV10 left them after a search in PBEsol, and corrected for its size", "program": "VASP 6.6.1, with our DFT code for the band gap and the permittivities, and pydefect 0.10.1 for the correction"}, "notes": ["Charges from +1 to −1 were calculated, in a supercell of 48 atoms whose images lie 11.6 Å apart. There, at one mean-value k-point, away from Γ, VASP relaxed twelve defect structures with PBEsol, and then, with r²SCAN+rVV10, the best at each charge that the defect held. A relaxation stops, often at its first step in the second functional, once it is predicted to gain under 4 meV more in the first or 8 meV in the second, and that gain is counted. One that runs out of steps may have up to 50 meV left. The size correction (after Kumagai and Oba) uses a static permittivity of 7.8 to 8.6 by axis.", "Only the nearest neighbours are listed, so longer bonds may be left out.", "The remaining notes are on the crystal's structure and ground state.", "The gap in r²SCAN+rVV10 is typically 20 to 30% too narrow, by our tests."], "caution": "Some of these results are doubtful; see the notes after them.", "structure": {"cell": {"a": 5.784, "c": 9.17}, "sites": [["Si", "4a", 0, 0, 0], ["Se", "8d", 0.2334, 0.25, 0.125]], "relaxed_in": "r²SCAN+rVV10", "starting_structure": "a calculated one from the Alexandria database"}, "values": {"host_band_gap_eV": 3.27, "stable_charges": [1, 0, -1], "transition_levels": [{"charges": "+1/0", "above_valence_band_eV": 1.54, "below_conduction_band_eV": 1.73}, {"charges": "0/-1", "above_valence_band_eV": 1.99, "below_conduction_band_eV": 1.28}]}, "ground_state": {"method": "r²SCAN+rVV10", "program": "our DFT code", "energy_above_hull_meV_per_atom": 0, "magnetic_order": "none"}, "notes_on_the_results": {"notes": ["VASP then ran HSE06 on three of the defect's structures and on the perfect cell, with the atoms held. Those are the states that were stable in r²SCAN or might become so, and the hybrid hasn't tested any other charge. The valence-band top is the perfect cell's highest level, moved by r²SCAN's step from its k-point to the true top, and the gap of 3.3 eV is HSE06's by our DFT code.", "As the Fermi level rises through the gap, the defect's charge goes from +1 to 0, then −1. (+1/0) lies 1.54 eV above the valence-band top and 1.73 eV below the conduction-band bottom. (0/−1) lies 1.99 eV above the valence-band top and 1.28 eV below the conduction-band bottom.", "Counting from the valence-band top, the study from r²SCAN+rVV10's energies, in the same gap, has (+1/0) at 1.38 eV; (0/−1) at 1.94 eV.", "At a charge of +1, it has 1 Si at 1.61 Å, where Se had 2 Si at 2.29 Å (of which 1 Si is now 3.89 Å away), and lies 0.7 Å off the site, and one Si atom has moved 1.3 Å away from the defect's site. At a charge of 0, with one unpaired electron and 49% of the atoms' spin on one Si, it has 1 Si at 1.62 Å, where Se had 2 Si at 2.29 Å (of which 1 Si is now 2.89 Å away), and lies 0.9 Å off the site. At a charge of −1, it has 1 Si at 1.61 Å, where Se had 2 Si at 2.29 Å (of which 1 Si is now 2.91 Å away), and lies 1.1 Å off the site.", "HSE06 often makes so wide a gap too narrow, by a few tenths of an eV or, in the widest, by over 2 eV, so levels may lie further from one edge or both than is given, and one just inside the true gap may be missed.", "Another form of this crystal is 4 meV per atom lower, so this one may be unstable to a distortion that this supercell can't hold."], "on_the_method": {"known_error": "Twenty donors' levels were 0.13 eV from measured ones on average, but the eight deeper than 0.1 eV were 0.3 off and the worst 1.2."}}, "run_times": {"this_property": ["Our DFT code, r²SCAN single point, 2 runs (6 atoms): 6 s (75 k-points) and 8 s (245 k-points) on 4 vCPUs (AMD EPYC).", "Our DFT code, r²SCAN single point with band energies, 3 runs (6 atoms, 75 k-points): from 7 s (bands at 17 k-points) to 12 s (bands at 60 k-points) on 4 vCPUs (AMD EPYC), summing to 27 s.", "Our DFT code, HSE06 single point with band energies (6 atoms, 75 k-points, bands at 4 k-points): 46 s on 16 vCPUs (Intel Xeon).", "Our DFT code, r²SCAN single point with band energies (6 atoms, 5×5×5 k-mesh, bands at 4 k-points): 12 s on 4 vCPUs (Intel Xeon).", "Our DFT code, r²SCAN DFPT Γ-point phonons, permittivity and Born charges with their ground state (6 atoms, 5×5×5 k-mesh, further k-points of its own for the field's response): 9 s on 16 vCPUs (AMD EPYC).", "pydefect, finite-size charge corrections, 12 runs: 2 to 3 s each on 4 vCPUs, summing to 25 s.", "Its runs, timed or not, include those on the perfect crystal, and the semilocal search for the defect's structures."]}}